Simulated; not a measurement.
{"formula": "MnSbS2Cl", "space_group": "C2/m", "property": "band gap", "method": {"name": "HSE06, without phonons or spin–orbit coupling, but for the values that name the coupling", "program": "dft", "known_error": "We have no test on such magnets, and in our tests on 44 magnetic insulators of 3d metals HSE06 missed the measured gap by 0.7 eV on average."}, "notes": ["Whether the gap is direct is judged in the zone of the magnetic cell, which is twice as large as the crystal's primitive cell and folds its bands.", "That is with the moments along c, and is only an estimate, since a magnet's band edges may be other states in the two methods.", "The remaining notes are on the crystal's structure and ground state.", "r²SCAN can choose the wrong magnetic order, or give one to a crystal that really has none."], "structure": {"cell": {"a": 12.522, "b": 3.794, "c": 9.491, "beta": 90.35}, "sites": [["Mn", "2a", 0, 0, 0], ["Mn", "2c", 0, 0, 0.5], ["Sb", "4i", 0.2888, 0, 0.1945], ["S", "4i", 0.0746, 0, 0.7552], ["S", "4i", 0.3613, 0, 0.9511], ["Cl", "4i", 0.3743, 0, 0.5637]], "relaxed_in": "r²SCAN", "starting_structure": "a calculated one from the Open Quantum Materials Database"}, "values": {"band_gap_eV": 2.29, "gap_type": "indirect", "least_direct_gap_eV": 2.44, "band_gap_with_spin_orbit_eV": 2.23}, "ground_state": {"method": "r²SCAN", "program": "dft", "energy_above_hull_meV_per_atom": 0, "band_gap_eV": 1.56, "band_gap_with_spin_orbit_eV": 1.5, "magnetic_order": "antiferromagnetic"}, "notes_on_the_results": {"notes": ["The gap with spin–orbit coupling is HSE06's, less the 0.06 eV that the coupling takes from the gap in r²SCAN on this structure."]}, "run_times": {"this_property": ["HSE06 single point with band energies (20 atoms, 18 k-points, bands at 7 k-points, spin-polarised): 81 s on 16 vCPUs (Intel Xeon)."]}}